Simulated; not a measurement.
{"formula": "MnRh4Zn3", "space_group": "Pmmm", "property": "electric field gradients and quadrupole couplings", "method": {"name": "r²SCAN", "program": "dft", "known_error": "In our tests on 74 crystals, none a known magnet or with a U, 83 quadrupole couplings lay typically 10% from the measured ones, but small ones can be far off, and in four salts with nearly degenerate d orbitals Fe's Mössbauer splittings were mostly 1.6 to 3 times too large."}, "notes": ["The gradients are for atoms at rest. Vzz is the tensor's principal value of largest size. A coupling is the size of eQVzz/h, for the isotope's tabulated quadrupole moment Q (Stone, IAEA, INDC(NDS)-0833, 2021). A site's number counts its element's sites in the structure's order.", "The gradients are those of the magnetic state, whose order, uneven filling of the orbitals or slight distortion can give a site a gradient or an asymmetry that the structure's symmetry forbids. Where it makes a site's atoms differ, the largest is given. An NQR line leaves out the hyperfine field of that order, which would split it.", "The remaining notes are on the crystal's structure and ground state.", "r²SCAN can give a metal moments that are too large, or that the real one lacks, and can choose the wrong order."], "caution": "Some of these results are doubtful; see the notes after them.", "values": {"sites": {"Mn": {"Vzz_1e21_V_per_m2": 0.88, "asymmetry": 0.23, "Vzz_axis": "along b", "isotope": "55Mn", "quadrupole_coupling_size_MHz": 7.02, "highest_NQR_line_MHz": 2.08}, "Rh1": {"Vzz_1e21_V_per_m2": -3.86, "asymmetry": 0.58}, "Rh2": {"Vzz_1e21_V_per_m2": -1.42, "asymmetry": 0.48}, "Rh3": {"Vzz_1e21_V_per_m2": -2.71, "asymmetry": 0.48}, "Zn1": {"Vzz_1e21_V_per_m2": -0.9, "asymmetry": 0.23, "isotope": "67Zn", "quadrupole_coupling_size_MHz": 2.67, "highest_NQR_line_MHz": 0.791}, "Zn2": {"Vzz_1e21_V_per_m2": 0.25, "asymmetry": 0.68, "isotope": "67Zn", "quadrupole_coupling_size_MHz": 0.731, "highest_NQR_line_MHz": 0.204}}}, "structure": {"cell": {"a": 3.019, "b": 4.215, "c": 8.422}, "sites": [["Mn", "1a", 0, 0, 0], ["Rh", "1f", 0.5, 0.5, 0], ["Rh", "1h", 0.5, 0.5, 0.5], ["Rh", "2s", 0.5, 0, 0.2482], ["Zn", "1c", 0, 0, 0.5], ["Zn", "2r", 0, 0.5, 0.2504]], "relaxed_in": "r²SCAN", "starting_structure": "a calculated one from the Alexandria database"}, "ground_state": {"method": "r²SCAN", "program": "dft", "energy_above_hull_meV_per_atom": 7, "magnetic_order": "ferromagnetic"}, "notes_on_the_results": {"notes": ["At Mn, a coarser mesh of k-points changes the gradient by 6%.", "By Löwdin's projections, Mn's d orbitals hold 5.50 electrons, and dxy + dx²−y² − (dxz + dyz)/2 − dz² is +0.02, with z along the axis of Vzz. These counts move charge from anions to cations, so they compare only between sites with like neighbours, and to about 0.03 electron. A positive imbalance makes Vzz more positive, but uneven p orbitals, which aren't counted, often outweigh it.", "At Rh1, Rh2, Rh3, Zn1 and Zn2, a coarser mesh of k-points may change the gradient by up to a quarter, or by 0.04 × 10²¹ V/m² where it is small."]}, "run_times": {"this_property": ["r²SCAN single point with electric field gradients, 2 runs (8 atoms, spin-polarised): 74 s (1,728 k-points) and 99 s (3,528 k-points) on 16 vCPUs (AMD EPYC).", "r²SCAN single point (8 atoms, 768 k-points, spin-polarised): 43 s on 16 vCPUs (AMD EPYC).", "Together these used 58 vCPU-minutes."]}}